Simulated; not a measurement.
{"formula": "La2YAg2", "space_group": "P4/mbm", "property": "orbital make-up of the electronic states", "method": {"name": "r²SCAN, with Löwdin's projections of the states", "program": "our DFT code", "known_error": "In our tests on 61 crystals, our DFT code and VASP agreed within 0.05 eV on a centre and 1 point on a share nine times in ten, but another choice of orbitals often changes a share by 10 to 60% of itself, and typically moves a centre by 0.1 eV, or by 0.3 for an early metal's d and 0.7 for a metal's p."}, "notes": ["Our DFT code projects the states on free atoms' orbitals, made orthogonal by Löwdin's method, and our own script averages over energy, so counts and shares are approximate.", "A shell's centre is the mean energy of the middle 80% of its filled states, over all its element's atoms, and its marks are the means around their 10% and 90% points. Its count includes its share of the bonds, so a formally empty shell has one too.", "Energies are from the Fermi level, and states are counted down to −12 eV, or −17 for La 5d and Y 4d. A shell may have gaps between its marks, so its centre is a mean and needn't be a level. Weight in a distant band can pull a mark far out, and the centre too.", "Densities of states are of both spins, and are converged to about 5%, except beside narrow peaks and in dips. Those at the Fermi level are averaged over about 0.1 eV, so beside a steep edge they take in its tail.", "The rest of the states lies in shells that aren't named, such as most elements' outer s, or in no orbital, as between the atoms. Most metals' empty p shells aren't projected on, so their neighbours' counts and shares take in part of that weight.", "The d shells of La and Y are wide enough to take in part of the neighbours' states, so their weight in the filled states and at the Fermi level can be too high.", "The f shell of La is empty in the free atom, so its count is mixed in from other states, and its weight in the filled states and at the Fermi level depends much on the projection."], "structure": {"cell": {"a": 8.566, "c": 3.979}, "sites": [["La", "4g", 0.1722, 0.6722, 0], ["Y", "2b", 0, 0, 0.5], ["Ag", "4h", 0.3761, 0.8761, 0.5]], "relaxed_in": "r²SCAN", "starting_structure": "a calculated one from the Alexandria database"}, "values": {"filled_shells": {"La 5d": {"electrons_per_atom": 2.4, "centre_eV": -1.42, "lower_mark_eV": -4.5, "upper_mark_eV": -0.2}, "La 4f": {"electrons_per_atom": 0.1, "centre_eV": -1.35, "lower_mark_eV": -5.2, "upper_mark_eV": -0.1}, "Y 4d": {"electrons_per_atom": 1.8, "centre_eV": -0.98, "lower_mark_eV": -3.3, "upper_mark_eV": -0.1}, "Ag 4d": {"electrons_per_atom": 9.7, "centre_eV": -5.24, "lower_mark_eV": -5.6, "upper_mark_eV": -4.9}}, "states_at_the_fermi_level_per_eV_per_atom": 1.15, "mean_states_per_eV_per_atom_in_ranges_from_the_fermi_level": {"−1.5 to 0 eV": 0.75, "−0.3 to 0 eV": 1.1, "0 to 0.3 eV": 1.06, "0 to 1.5 eV": 1.35}, "shares_at_the_fermi_level_percent": {"La 5d": 53, "Y 4d": 21, "La 4f": 5, "Ag 4d": 2, "the rest": 18}, "states_at_the_fermi_level_per_eV_per_atom_of_its_element": {"La 5d": 1.54, "La 4f": 0.16, "Y 4d": 1.22, "Ag 4d": 0.047}}, "ground_state": {"method": "r²SCAN", "program": "our DFT code", "energy_above_hull_meV_per_atom": 42, "magnetic_order": "none"}, "notes_on_the_results": {"notes": ["Within 1.5 eV of the Fermi level the density of states, per eV and atom and averaged over about 0.1 eV, is highest (2.15) at +0.70 eV. It stays above half of that from +0.33 to +1.23 eV. Within 1.5 eV of the Fermi level it is lowest (0.31) at −1.15 eV."]}, "run_times": {"this_property": ["Our DFT code, r²SCAN single point with density of states (10 atoms, 144 k-points, 1,088-point k-mesh for the density of states): 27 s on 16 vCPUs (AMD EPYC)."]}}